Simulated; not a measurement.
{"formula": "Rb2AgVBr6", "space_group": "C2/m", "property": "electric field gradients and quadrupole couplings", "method": {"name": "r²SCAN+U+rVV10 (U = 1 eV on V)", "program": "dft", "known_error": "In our tests on 74 crystals, none a known magnet or with a U, 83 quadrupole couplings lay typically 10% from the measured ones, but small ones can be far off, and in four salts with nearly degenerate d orbitals Fe's Mössbauer splittings were mostly 1.6 to 3 times too large."}, "notes": ["The gradients are for atoms at rest. Vzz is the tensor's principal value of largest size. A coupling is the size of eQVzz/h, for the isotope's tabulated quadrupole moment Q (Stone, IAEA, INDC(NDS)-0833, 2021). A site's number counts its element's sites in the structure's order.", "The gradients are those of the magnetic state, whose order, uneven filling of the orbitals or slight distortion can give a site a gradient or an asymmetry that the structure's symmetry forbids. Where it makes a site's atoms differ, the largest is given. An NQR line leaves out the hyperfine field of that order, which would split it.", "The remaining notes are on the crystal's structure and ground state.", "In our tests on five chlorides and bromides, the gap in r²SCAN with a U was up to 1.5 eV too narrow.", "r²SCAN+U+rVV10 can choose the wrong magnetic order, or give one to a crystal that really has none.", "With a U, an order of the d orbitals can distort a crystal far more than it really does."], "caution": "Some of these results are doubtful; see the notes after them.", "values": {"sites": {"Rb": {"Vzz_1e21_V_per_m2": 1.47, "asymmetry": 0.09, "isotope": "87Rb", "quadrupole_coupling_size_MHz": 4.74, "highest_NQR_line_MHz": 2.37}, "Ag": {"Vzz_1e21_V_per_m2": -3.11, "asymmetry": 0.2}, "V": {"Vzz_1e21_V_per_m2": -6.12, "asymmetry": 0.9, "isotope": "51V", "quadrupole_coupling_size_MHz": 7.7, "highest_NQR_line_MHz": 1.51}, "Br1": {"Vzz_1e21_V_per_m2": 15.1, "asymmetry": 0.87, "Vzz_axis": "towards a neighbouring V", "isotope": "79Br", "quadrupole_coupling_size_MHz": 113, "highest_NQR_line_MHz": 62.9}, "Br2": {"Vzz_1e21_V_per_m2": 15.5, "asymmetry": 0.48, "Vzz_axis": "towards a neighbouring V", "isotope": "79Br", "quadrupole_coupling_size_MHz": 116, "highest_NQR_line_MHz": 60.0}}}, "structure": {"cell": {"a": 12.519, "b": 7.359, "c": 6.788, "beta": 99.75}, "sites": [["Rb", "4i", 0.3316, 0, 0.2529], ["Ag", "2a", 0, 0, 0], ["V", "2c", 0, 0, 0.5], ["Br", "4i", 0.1681, 0, 0.783], ["Br", "8j", 0.0869, 0.246, 0.3133]], "relaxed_in": "r²SCAN+U+rVV10 (U = 1 eV on V)", "starting_structure": "a calculated one, made by putting other elements into a structure from the Materials Project or the Crystallography Open Database and relaxing it with the learned potential PET-OMat"}, "ground_state": {"method": "r²SCAN+U+rVV10", "program": "dft", "energy_above_hull_meV_per_atom": 12, "magnetic_order": "antiferromagnetic", "kind_of_order_is_decided_in_this_method": false}, "notes_on_the_results": {"notes": ["By Löwdin's projections, Br1's p orbital along the axis of Vzz holds 1.76 electrons, and the two across it 1.90 each on average; Br2's p orbital along the axis of Vzz holds 1.74 electrons, and the two across it 1.90 each on average. These counts move charge from anions to cations, so they compare only between sites with like neighbours, and to about 0.03 electron. In our tests an imbalance of under 0.2 electron followed the gradient poorly.", "Where the asymmetry is near 1, Vzz's sign and axis say little.", "The remaining notes are on the crystal's structure and ground state.", "The crystal's relaxation began in space group P-3m1 with 10 atoms in the primitive cell, and didn't keep that symmetry.", "The magnetic order is undecided, since the lowest states are too close to rank with confidence.", "The electrons with a U may settle in several states, and this is the lowest that a search found in this cell."]}, "run_times": {"this_property": ["r²SCAN+U+rVV10 single point with electric field gradients (20 atoms, 72 k-points, spin-polarised): 28 s on 16 vCPUs (Intel Xeon).", "r²SCAN+U+rVV10 single point (20 atoms, 72 k-points, spin-polarised): 44 s on 16 vCPUs (Intel Xeon).", "Together these used 19 vCPU-minutes."]}}